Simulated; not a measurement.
{"formula": "Cu2NiSn", "space_group": "Fm-3m", "property": "an error bar on a formation energy", "method": {"name": "BEEF-vdW's ensemble, starting from the crystal as relaxed in r²SCAN", "program": "VASP 6.6.1", "settings": {"compare": "elements"}, "run_in": "BEEF-vdW", "as_run": ["Energies in BEEF-vdW, by VASP. Each spread is one standard deviation over its ensemble of functionals, with the structures and densities held.", "The crystal was relaxed again in BEEF-vdW, without spin, as its ground state had no moments, and its volume grew by 6.5%."], "by_quantity": ["formation energy: BEEF-vdW, with its ensemble's spread"], "in_general": "The crystal, its elements and competing phases are relaxed in BEEF-vdW, a trained functional with an ensemble of variants (Wellendorff et al., 2012). Of our 124 nonmagnetic compounds, 65% had a measured enthalpy within one spread. BEEF-vdW's formation enthalpies were 0.18 eV per atom too shallow for insulators, 0.12 for carbides, nitrides and borides, and about right for intermetallics. The spread misses errors that all variants share, as in NiO. VASP gives the energies, their parts, forces and stresses, and ASE makes the ensemble's members from the parts. Our own scripts step the structures to their minima, take differences between phases, and work out the members' spread and shares."}, "notes": ["Energies in BEEF-vdW, by VASP. Each spread is one standard deviation over its ensemble of functionals, with the structures and densities held.", "It wasn't set against any competing phase."], "values": {"formation_energy_in_BEEF-vdW_in_eV_per_atom": 0.047, "spread_of_the_formation_energy_over_BEEF-vdW's_ensemble_in_eV_per_atom": 0.093}, "structure": {"cell": {"a": 5.998}, "sites": [["Cu", "8c", 0.25, 0.25, 0.25], ["Ni", "4a", 0, 0, 0], ["Sn", "4b", 0.5, 0.5, 0.5]], "relaxed_in": "r²SCAN", "starting_structure": "a calculated one from the Materials Project"}, "notes_on_the_results": {"notes": ["The crystal was relaxed again in BEEF-vdW, without spin, as its ground state had no moments, and its volume grew by 6.5%.", "Formation energy: 0.047 eV per atom, with a spread of 0.093, from fcc Cu (space group Fm-3m), ferromagnetic fcc Ni (space group Fm-3m) and grey Sn (space group Fd-3m)."], "on_the_method": {"uncertainty_of_the_calculation": {"formation energy": "0.09 eV per atom"}}}, "run_times": {"this_calculation": ["VASP, BEEF-vdW single point (4 atoms, 5×5×5 k-mesh, light settings): 9 s on 16 vCPUs (Intel Xeon).", "The learned potential PET-OMat, finite-difference Hessian to precondition DFT's relaxation, 2 runs (4 atoms): 8 s each on 4 vCPUs (Intel Xeon).", "VASP, BEEF-vdW relaxation, 2 runs (4 atoms): 1.7 min (7×7×7 k-mesh, 4 steps) and 2.0 min (12×12×12 k-mesh, 3 steps) on 16 vCPUs.", "VASP, BEEF-vdW single point with its error ensemble, 4 runs: from 12 s (1 atom, 20×20×20 k-mesh) to 45 s (4 atoms, 12×12×12 k-mesh) on 16 vCPUs (AMD EPYC), summing to 2.1 min.", "Together these used 96 vCPU-minutes."]}}